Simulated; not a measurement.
{"material": "amorphous Ge₄₁Se₅₉", "family": "infrared chalcogenide glasses", "design": {"base": "Ge", "second": "Se", "second_percent": 59, "third": null, "third_percent": 0, "fourth": null, "fourth_percent": 0}, "nominal_atomic_percent": {"Ge": 41.0, "Se": 59.0}, "method": "One cell of this glass, which learned potentials quenched from the melt and DFT then relaxed. One cell's values scatter about the glass's. The melts were cooled under a load, which was chosen to bring six trial glasses near their measured densities. So fast a quench leaves more disorder than a real glass has, and the composition may really crystallise or unmix. VASP then calculated the cells in r²SCAN+rVV10 at one k-point, without spin. A cell counts as relaxed if no force is over 0.15 eV/Å. A learned potential proposes how the ions follow a strain or a field, and directions in which it slides are pinned. That can leave one cell's modulus a fifth too high. The moduli are Voigt's averages, an upper bound. Neighbours are counted within 0.4 Å of the sum of their covalent radii but not across four-membered rings, and their means are over the atoms. The mean bond length averages each kind of bond's median. The formation energy is from the elements' crystals and molecules, whose runs had their own cutoff and k-meshes, with no correction. The electrons' responses are plain r²SCAN's. The spectrum is of independent electrons on a finer mesh, with the empty bands raised by HSE06's shift. Tauc's line is fitted where α is 100,000 to 400,000 per cm. The index is at 1550 nm, from that spectrum alone. The index leaves out the defects' absorption, below the Tauc gap or under 0.25 eV in r²SCAN. A nearly gapless cell's index can be a fifth from the others'.", "check_against_measurements": {"summary": "Against measurements on chalcogenide films and glasses, this method's mean error, and its root-mean-square error in a change, were: density 3% low and 4% (32 cases, and 1 with no value); Young's modulus 14% low and 20% (32 cases); index 7% high and 11% (18 cases); dielectric constant κ 4% high and 24% (8 cases, and 2 with no value); Tauc gap 22% low and 29% (27 cases). Over amorphous materials of all sorts, they were 1% high and 2% for 50 bond lengths, and 1% high and 13% for 53 coordination numbers. Between like materials the Tauc gap did no better than predicting no change. There were too few cases to judge dielectric constant κ. No formation energy or thermal conductivity was compared.", "properties": {"density": {"bar": "met", "least_change_taken_as_resolved": "10%"}, "Young's modulus": {"bar": "missed, with an error in a change of 20%, against a bar of 13% and 44% for predicting no change", "least_change_taken_as_resolved": "22%"}, "refractive index": {"bar": "missed, with an error in a change of 11%, against a bar of 3.5% and 22% for predicting no change", "least_change_taken_as_resolved": "13%"}, "mean bond length": {"bar": "missed, with an error in a change of 2.7% among films, against a bar of 2% and 22% for predicting no change", "least_change_taken_as_resolved": "4%"}, "mean coordination number": {"bar": "missed, with an error in a change of 13% (15% among films), against a bar of 10% and 69% for predicting no change", "least_change_taken_as_resolved": "17%"}}, "failed": {"Tauc gap, between like materials": "an error in a change of 29%, against a bar of 9% and 24% for predicting no change"}}, "atoms_in_the_cell": {"Ge": 41, "Se": 59}, "density_g_per_cm3": 4.433, "youngs_modulus_gpa": 18.234, "mean_coordination": 2.8, "mean_bond_length_angstrom": 2.434, "formation_energy_ev_per_atom": -0.167, "bulk_modulus_gpa": 12.783, "shear_modulus_gpa": 7.223, "failures": [], "structure_from_the_learned_potential": {"cubic_cell_side_angstrom": 14.114, "positions_angstrom": {"Ge": [[8.25, 6.739, 10.593], [9.777, 10.164, 11.327], [9.783, 12.985, 0.502], [5.349, 8.783, 6.49], [10.498, 5.28, 0.996], [0.853, 3.691, 13.28], [5.059, 5.113, 12.083], [9.298, 12.656, 4.429], [6.52, 9.717, 9.128], [11.772, 12.185, 8.148], [0.481, 13.621, 9.851], [0.519, 10.573, 2.845], [5.263, 2.898, 4.512], [2.586, 7.904, 9.838], [8.105, 1.9, 5.197], [13.626, 7.54, 0.163], [11.35, 4.283, 5.891], [4.205, 4.958, 1.289], [3.542, 11.883, 1.123], [3.878, 2.314, 10.43], [7.524, 7.164, 0.343], [7.334, 1.915, 11.632], [0.666, 10.684, 13.935], [2.267, 10.198, 5.878], [4.142, 10.278, 12.407], [11.461, 0.026, 10.923], [3.246, 12.051, 9.03], [8.789, 9.945, 3.162], [3.733, 1.328, 13.906], [9.905, 5.708, 8.173], [8.526, 6.063, 3.839], [0.448, 10.533, 7.569], [1.918, 6.309, 5.982], [1.158, 5.79, 9.282], [9.143, 13.282, 10.453], [2.678, 2.867, 6.835], [11.798, 0.989, 5.108], [13.721, 3.715, 5.188], [10.319, 1.971, 13.537], [12.123, 8.429, 2.087], [12.195, 5.123, 11.602]], "Se": [[7.579, 6.098, 8.394], [1.912, 5.241, 0.8], [8.602, 13.964, 6.288], [6.624, 3.241, 6.465], [6.775, 1.557, 3.28], [13.609, 1.915, 3.71], [13.132, 9.523, 12.82], [9.826, 2.656, 11.356], [12.366, 9.814, 7.699], [7.456, 0.483, 9.575], [8.171, 4.959, 1.49], [7.717, 5.384, 12.414], [11.126, 6.73, 13.355], [7.672, 12.049, 2.753], [8.459, 0.989, 0.427], [0.263, 7.185, 7.314], [12.64, 12.037, 10.536], [5.482, 10.541, 0.155], [1.676, 9.104, 1.324], [3.179, 1.797, 4.779], [7.459, 8.877, 11.29], [4.287, 11.104, 6.829], [9.322, 11.318, 9.099], [13.896, 12.255, 1.358], [2.466, 3.957, 11.336], [11.688, 3.259, 0.893], [13.055, 9.396, 4.105], [4.805, 7.827, 8.755], [4.752, 14.062, 1.344], [0.374, 12.916, 7.38], [10.295, 9.796, 1.349], [3.227, 8.129, 12.152], [11.086, 6.371, 3.058], [3.39, 1.222, 8.394], [5.274, 3.266, 14.047], [10.77, 6.609, 6.182], [5.834, 3.607, 10.129], [9.65, 10.48, 5.312], [3.657, 5.025, 7.092], [1.44, 1.493, 0.097], [1.603, 10.189, 9.679], [5.012, 5.065, 3.558], [13.859, 6.782, 11.032], [10.7, 3.485, 8.045], [8.526, 12.086, 12.451], [3.224, 8.131, 4.966], [11.864, 0.124, 13.307], [10.622, 6.865, 10.134], [0.386, 3.022, 7.323], [12.935, 1.396, 9.742], [10.074, 2.993, 4.269], [2.051, 11.773, 4.153], [7.269, 8.165, 3.274], [5.073, 7.029, 0.598], [11.183, 13.527, 3.33], [4.394, 0.449, 11.789], [1.013, 5.265, 4.072], [2.366, 11.949, 12.775], [5.227, 11.352, 10.499]]}}, "structure_relaxed_by_dft": {"cubic_cell_side_angstrom": 14.196, "positions_angstrom": {"Ge": [[8.184, 6.833, 10.71], [9.685, 10.254, 11.528], [9.889, 13.153, 0.566], [5.537, 8.67, 6.588], [10.579, 5.398, 0.969], [0.886, 3.678, 13.429], [4.943, 5.125, 12.129], [9.453, 12.75, 4.511], [6.489, 9.746, 9.242], [11.727, 12.184, 8.244], [0.335, 13.642, 9.614], [0.709, 10.611, 2.984], [5.352, 2.848, 4.565], [2.452, 8.121, 9.825], [8.225, 1.916, 5.273], [13.718, 7.622, 0.105], [11.443, 4.308, 5.951], [4.27, 4.984, 1.301], [3.557, 12.019, 1.095], [3.869, 2.288, 10.499], [7.577, 7.22, 0.286], [7.323, 1.937, 11.73], [0.643, 10.779, 14.066], [2.495, 9.926, 6.07], [4.015, 10.394, 12.418], [11.5, 14.16, 10.994], [3.296, 11.988, 8.743], [8.949, 10.052, 3.163], [3.824, 1.349, 13.998], [9.852, 5.767, 8.215], [8.587, 6.175, 3.818], [14.165, 10.366, 7.062], [2.135, 6.317, 5.953], [1.182, 5.913, 9.321], [9.134, 13.382, 10.593], [2.718, 2.847, 6.898], [11.949, 1.005, 5.206], [13.842, 3.74, 5.242], [10.38, 2.058, 13.6], [12.286, 8.522, 2.094], [12.127, 5.235, 11.608]], "Se": [[7.526, 6.216, 8.483], [2.008, 5.321, 0.757], [8.777, 14.072, 6.378], [6.705, 3.245, 6.523], [6.868, 1.447, 3.389], [13.719, 1.931, 3.762], [13.196, 9.635, 12.907], [9.787, 2.724, 11.44], [12.062, 9.772, 8.06], [7.504, 0.556, 9.663], [8.261, 5.022, 1.476], [7.665, 5.418, 12.496], [11.16, 6.881, 13.413], [7.843, 12.18, 2.786], [8.586, 1.108, 0.549], [0.392, 7.198, 7.235], [12.69, 12.097, 10.671], [5.438, 10.638, 0.037], [1.706, 9.16, 1.288], [3.246, 1.786, 4.833], [7.356, 8.909, 11.515], [4.725, 11.055, 6.806], [9.157, 11.37, 9.328], [14.02, 12.279, 1.515], [2.391, 3.901, 11.353], [11.814, 3.409, 0.781], [13.278, 9.374, 4.165], [4.722, 7.84, 8.875], [4.89, 14.15, 1.318], [14.091, 12.939, 7.209], [10.478, 9.946, 1.359], [3.065, 8.277, 12.183], [11.192, 6.468, 3.036], [3.374, 1.184, 8.465], [5.33, 3.303, 14.098], [10.861, 6.625, 6.265], [5.845, 3.602, 10.234], [9.796, 10.544, 5.335], [3.733, 4.959, 7.203], [1.562, 1.534, 0.244], [1.521, 10.311, 9.343], [5.19, 4.995, 3.54], [13.877, 6.831, 11.08], [10.687, 3.555, 8.109], [8.527, 12.255, 12.656], [3.637, 7.883, 4.898], [11.928, 0.223, 13.379], [10.55, 6.952, 10.181], [0.403, 3.024, 7.367], [12.873, 1.387, 9.763], [10.138, 3.055, 4.293], [2.359, 11.619, 4.268], [7.377, 8.307, 3.187], [5.121, 7.065, 0.634], [11.359, 13.622, 3.437], [4.379, 0.43, 11.861], [1.108, 5.218, 4.107], [2.287, 12.095, 12.854], [5.108, 11.423, 10.51]]}}, "run_times": ["melt and quench on a learned NEP in LAMMPS, and an anneal on PET-MAD-S 1.6, 6 runs (100 atoms): 1,104 to 1,152 s each on 4 vCPUs (AMD EPYC).", "r²SCAN+rVV10 relaxation in VASP, 6 runs (100 atoms): 402 to 2,076 s each on 16 vCPUs (AMD EPYC, Intel Xeon).", "r²SCAN response to a field in VASP, 4 runs (100 atoms): 1,313 to 1,705 s each on 16 vCPUs (AMD EPYC).", "r²SCAN+rVV10 force constants in VASP, 4 runs (100 atoms): 468 to 787 s each on 16 vCPUs (AMD EPYC).", "r²SCAN+rVV10 elastic constants in VASP, 6 runs (100 atoms): 638 to 1,880 s each on 16 vCPUs (AMD EPYC, Intel Xeon).", "HSE06 levels in VASP, 4 runs (100 atoms): 142 to 211 s each on 16 vCPUs (AMD EPYC).", "r²SCAN optical spectrum in VASP, 4 runs (100 atoms): 346 to 645 s each on 16 vCPUs (AMD EPYC, Intel Xeon)."]}